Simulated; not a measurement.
{"formula": "HfS2", "space_group": "P2_1/m", "property": "phonon spectrum", "method": {"name": "harmonic phonons by finite displacements in r²SCAN", "program": "The DFT code for the forces and phonopy 4.13 for the interpolation, with our own scripts for the force constants and sums", "known_error": "In our tests of r²SCAN on insulators without moments, the highest optical frequency at Γ, without any longitudinal shift, was typically 1.3% from the measured one (91 crystals) and the entropy at 298 K 1.2% (62), with nine in ten within about 6 and 4%, but one soft polar mode was 30% too low."}, "notes": ["The force constants are from frozen waves at 10 distinct wavevectors, on a superlattice that is at least 12 Å across.", "The LO–TO splitting is from Born charges and ε∞ found by perturbation theory with r²SCAN.", "The optical frequencies at Γ are without the shift of the longitudinal modes.", "The sums over the modes are given whether or not the crystal survives to each temperature, and leave out anharmonicity and thermal expansion.", "An instability between the calculated wavevectors could be missed, as could a weak one to a uniform strain.", "The Debye temperature is that of a Debye spectrum with the same mean frequency, and can lie far from the usual one, which rests on the sound waves.", "The dispersion's lines are in the reciprocal axes of the conventional cell, and run from Γ up to the wave that doubles the primitive cell. A point with * is interpolated, which is least sure for the lowest branches, and can make a real mode imaginary. At ζ = 0 the longitudinal modes have their shift for that direction.", "Wavevectors q are in the reciprocal axes of the conventional cell.", "The values leave out spin–orbit coupling.", "The remaining notes are on the crystal's structure and ground state.", "The gap in r²SCAN is typically 20 to 30% too narrow, by our tests."], "structure": {"cell": {"a": 5.064, "b": 3.813, "c": 6.559, "beta": 107.84}, "sites": [["Hf", "2e", 0.1412, 0.25, 0.274], ["S", "2e", 0.7253, 0.25, 0.4321], ["S", "2e", 0.7335, 0.25, 0.9334]], "relaxed_in": "r²SCAN", "starting_structure": "a calculated one from the Alexandria database"}, "values": {"has_imaginary_modes": false, "highest_frequency_cm-1": 370, "optical_frequencies_at_gamma_cm-1": [88, 90, 135, 200, 212, 232, 236, 247, 254, 267, 304, 310, 316, 343, 361], "highest_longitudinal_frequency_at_gamma_cm-1": 368, "frequencies_at_zone_boundary_cm-1": {"q = (1/2, 0, 1/2)": [57, 63, 78, 95, 113, 120, 214, 219, 260, 260, 267, 274, 285, 296, 303, 317, 336, 344], "q = (0, 0, 1/2)": [59, 59, 60, 65, 111, 123, 202, 218, 234, 245, 256, 289, 295, 300, 310, 329, 340, 362], "q = (1/2, 0, 0)": [65, 74, 87, 97, 97, 115, 209, 218, 224, 226, 259, 267, 279, 304, 305, 313, 344, 368], "q = (1/2, 1/2, 0)": [76, 76, 97, 97, 129, 129, 210, 210, 236, 236, 265, 265, 284, 284, 320, 320, 358, 358], "q = (0, 1/2, 1/2)": [76, 76, 84, 84, 134, 134, 235, 235, 263, 263, 280, 280, 285, 285, 296, 296, 339, 339], "q = (0, 1/2, 0)": [78, 78, 95, 95, 130, 130, 218, 218, 245, 245, 278, 278, 289, 289, 306, 306, 346, 346], "q = (1/2, 1/2, 1/2)": [83, 83, 87, 87, 141, 141, 210, 210, 246, 246, 273, 273, 297, 297, 318, 318, 341, 341]}, "dispersion_cm-1": {"(ζ, 0, 0)": {"ζ = 0": [0, 0, 0, 88, 90, 135, 200, 227, 235, 236, 247, 254, 304, 309, 310, 316, 343, 364], "ζ = 1/8*": [18, 25, 34, 88, 95, 132, 201, 226, 233, 234, 248, 257, 303, 307, 309, 316, 340, 367], "ζ = 1/4*": [38, 47, 65, 87, 105, 123, 204, 224, 227, 232, 252, 262, 295, 306, 306, 315, 338, 370], "ζ = 3/8*": [60, 60, 87, 87, 109, 112, 208, 221, 223, 229, 257, 266, 284, 304, 305, 314, 341, 369], "ζ = 1/2": [65, 74, 87, 97, 97, 115, 209, 218, 224, 226, 259, 267, 279, 304, 305, 313, 344, 368]}, "(0, ζ, 0)": {"ζ = 0": [0, 0, 0, 88, 90, 135, 212, 214, 232, 236, 247, 267, 304, 310, 316, 327, 343, 361], "ζ = 1/8*": [27, 37, 46, 89, 96, 133, 213, 216, 230, 243, 243, 267, 302, 310, 314, 326, 342, 359], "ζ = 1/4*": [49, 66, 85, 90, 113, 126, 215, 218, 233, 238, 255, 270, 298, 308, 309, 319, 340, 356], "ζ = 3/8*": [65, 84, 84, 110, 118, 127, 216, 219, 241, 242, 266, 277, 289, 300, 307, 310, 341, 351], "ζ = 1/2": [78, 78, 95, 95, 130, 130, 218, 218, 245, 245, 278, 278, 289, 289, 306, 306, 346, 346]}, "(0, 0, ζ)": {"ζ = 0": [0, 0, 0, 88, 90, 135, 200, 212, 236, 247, 254, 265, 304, 310, 316, 319, 343, 368], "ζ = 1/8*": [15, 16, 35, 86, 88, 135, 201, 212, 236, 248, 254, 266, 304, 310, 311, 323, 343, 367], "ζ = 1/4*": [30, 31, 67, 80, 83, 136, 201, 214, 235, 248, 255, 272, 302, 305, 310, 327, 341, 365], "ζ = 3/8*": [45, 47, 71, 74, 95, 131, 202, 216, 234, 246, 256, 282, 300, 301, 310, 329, 340, 363], "ζ = 1/2": [59, 59, 60, 65, 111, 123, 202, 218, 234, 245, 256, 289, 295, 300, 310, 329, 340, 362]}}, "density_of_states": {"bin_width_cm-1": 20, "percent_of_modes": [0, 1, 2, 8, 10, 6, 6, 0, 0, 0, 8, 7, 10, 8, 9, 10, 7, 7, 1]}, "mean_frequency_cm-1": 217, "mean_frequency_by_element_cm-1": {"Hf": 118, "S": 267}, "debye_temperature_of_the_mean_frequency_K": 417, "widest_gap_cm-1": 59, "branch_groups": [{"branches": 6, "range_cm-1": [0, 141], "kinetic_energy_percent": {"Hf": 85, "S": 15}}, {"branches": 12, "range_cm-1": [200, 370], "kinetic_energy_percent": {"S": 93}}], "zero_point_energy_meV_per_atom": 40.4, "vibrational_free_energy_meV_per_atom": {"50 K": 40, "100 K": 37, "200 K": 22, "298 K": -3, "600 K": -121, "1000 K": -336}, "vibrational_entropy_J_per_K_mol_atoms": {"50 K": 2.8, "100 K": 8.7, "200 K": 20.1, "298 K": 28.6, "600 K": 45.0, "1000 K": 57.6}, "isochoric_heat_capacity_J_per_K_mol_atoms": {"50 K": 5.3, "100 K": 12.3, "200 K": 20.0, "298 K": 22.4, "600 K": 24.3, "1000 K": 24.7}, "isochoric_specific_heat_at_298_K_J_per_g_K": 0.278, "mean_on_site_force_constant_N_per_m": {"Hf": 194, "S": 143}, "rms_displacement_along_one_axis_at_298_K_Å": {"Hf": 0.077, "S": 0.081}, "rms_displacement_along_one_axis_at_0_K_Å": {"Hf": 0.032, "S": 0.048}, "rms_displacement_by_axis_at_298_K_Å": {"Hf": {"a": 0.079, "b": 0.076, "c": 0.076}, "S": {"a": 0.082, "b": 0.087, "c": 0.075}}}, "measured": ["Measured on HfS2 (1T, P-3m1): highest zone-centre phonon 340.2 cm⁻¹ (300 K, Raman scattering)."], "ground_state": {"method": "r²SCAN", "program": "dft", "energy_above_hull_meV_per_atom": 80, "magnetic_order": "none"}, "notes_on_the_results": {"notes": ["The zone's boundary is listed only where a wave doubles the cell. The softest mode there has 79% of its kinetic energy on Hf and 21% on S, and moves the atoms mostly along b.", "The remaining notes are on the crystal's structure and ground state.", "The crystal lies 80 meV per atom above another structure of this formula, one from the Materials Project in space group P-3m1."]}, "run_times": {"this_property": ["r²SCAN single point, 51 runs: from 13 s (6 atoms, 192 k-points) to 48 s (12 atoms, 96 k-points) on 4 vCPUs (AMD EPYC), summing to 29 min.", "r²SCAN single point, 18 runs (24 atoms, 48 k-points): 20 to 28 s each on 16 vCPUs (AMD EPYC), summing to 6.9 min.", "r²SCAN DFPT permittivity and Born charges with their ground state (6 atoms, 120 k-points, further k-points of its own for the field's response): 14 s on 16 vCPUs (AMD EPYC).", "phonopy, phonon spectrum and thermal properties from given force constants (6 atoms): 2 s on 4 vCPUs (AMD EPYC).", "phonopy, phonon density of states from given force constants (6 atoms): 2 s on 4 vCPUs (AMD EPYC).", "phonopy, phonon dispersion from given force constants (6 atoms): 2 s on 4 vCPUs (AMD EPYC).", "Together these used 3.8 vCPU-hours."]}}